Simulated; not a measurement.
{"formula": "ZnMnIn4S8", "space_group": "Cm", "property": "Bader charges", "method": {"name": "r²SCAN+rVV10, with Bader's analysis of the density", "program": "our DFT code", "known_error": "In our tests on over 100 crystals, our DFT code's and VASP's mean charges of an element differed by 0.01 e in the median, and by about 0.3 e at most, in perchlorates, where our DFT code's match a calculation with all the electrons."}, "notes": ["Sites are numbered by element in the order of the structure's list, and are given only where an element's atoms differ by 0.05 e or more.", "A Bader charge is not an oxidation state: in a salt it's usually smaller, and in an alloy it also counts how the atoms share the space.", "Our own script averages the atoms' charges, and gives any maximum of the density on a bond between two like atoms of a non-metal or metalloid to those atoms.", "The remaining notes are on the crystal's structure and ground state.", "Without a U, the gap in r²SCAN+rVV10 of a compound with moments on an open d shell can be several times too narrow.", "r²SCAN+rVV10 can choose the wrong magnetic order, or give one to a crystal that really has none."], "values": {"mean_charges_e": {"Zn": 0.96, "Mn": 1.31, "In": 1.36, "S": -0.96}, "charges_of_unlike_sites_e": {"In1": 1.31, "In2": 1.34, "In3": 1.46, "In4": 1.31, "S1": -1.01, "S2": -1.01, "S3": -0.87, "S4": -0.93, "S5": -1.05, "S6": -1.04, "S7": -0.85, "S8": -0.92}, "mean_basin_volumes_Å3": {"Zn": 13.4, "Mn": 11.7, "In": 17.7, "S": 28.4}}, "structure": {"cell": {"a": 24.998, "b": 3.879, "c": 6.701, "beta": 95.28}, "sites": [["Zn", "2a", 0, 0, 0], ["Mn", "2a", 0.1474, 0, 0.3855], ["In", "2a", 0.3007, 0, 0.7715], ["In", "2a", 0.4986, 0, 0.5113], ["In", "2a", 0.6453, 0, 0.8917], ["In", "2a", 0.7997, 0, 0.2678], ["S", "2a", 0.0945, 0, 0.0434], ["S", "2a", 0.2037, 0, 0.7354], ["S", "2a", 0.344, 0, 0.4513], ["S", "2a", 0.4657, 0, 0.8435], ["S", "2a", 0.5982, 0, 0.5323], ["S", "2a", 0.7033, 0, 0.2445], ["S", "2a", 0.8449, 0, 0.9515], ["S", "2a", 0.9632, 0, 0.3121]], "relaxed_in": "r²SCAN+rVV10", "starting_structure": "a calculated one from the Materials Project"}, "ground_state": {"method": "r²SCAN+rVV10", "program": "our DFT code", "energy_above_hull_meV_per_atom": 37, "magnetic_order": "antiferromagnetic"}, "run_times": {"this_property": ["Our DFT code, r²SCAN+rVV10 single point with Bader charges (28 atoms, 60 k-points, spin-polarised): 77 s on 16 vCPUs (AMD EPYC)."]}}